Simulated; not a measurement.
{"formula": "NbV3C2P2", "space_group": "P3m1", "property": "optical response and colour of a metal", "method": {"name": "r²SCAN", "program": "dft", "known_error": "In our tests on 21 metals, its reflectance near 633 nm missed the measured one by 4 percentage points in the median, but by 19 to 28 in copper, TiN and AuAl₂, and in an earlier test by 38 in VN."}, "notes": ["The spectrum is that of independent particles, without local fields or spin–orbit coupling. The free electrons' damping isn't calculated, but taken as 0.1 eV. The transitions between bands are smeared by 0.1 eV, and their lifetimes, which would smooth peaks and dips, are left out.", "A reflectance is a flat surface's at normal incidence, and the colour is that of its mirror reflection in daylight. They and ε are means over polarisations. The film is free-standing and has that mean ε, and the sunlight is AM1.5G. The sphere is far smaller than the wavelength, and a value for a range is a mean over photon energy.", "The lowest plasmon is taken as the first energy at which ε₁ rises through zero with an ε₂ under 2, or under 5 if that zero is sharp. The strongest peak of energy loss can lie far higher. Over 8 eV ε₁ often grazes zero, so the plasmon can be many eV wide, and another zero could have counted. Its energy hasn't been tested against measurement."], "structure": {"cell": {"a": 3.135, "c": 10.988}, "sites": [["Nb", "1a", 0, 0, 0], ["V", "1a", 0, 0, 0.3099], ["V", "1b", "1/3", "2/3", 0.4994], ["V", "1b", "1/3", "2/3", 0.7944], ["C", "1c", "2/3", "1/3", 0.4045], ["C", "1c", "2/3", "1/3", 0.8866], ["P", "1a", 0, 0, 0.6464], ["P", "1b", "1/3", "2/3", 0.1633]], "relaxed_in": "r²SCAN", "starting_structure": "a calculated one from the Open Quantum Materials Database"}, "values": {"unscreened_plasma_energy_of_free_electrons_eV": 3.97, "least_unscreened_plasma_energy_over_polarisations_eV": 3.9, "polarisation_of_plasmon_and_onset": "none, as they are those of the mean ε", "lowest_plasmon_eV": 22.44, "interband_onset_eV": null, "reflectance_percent": {"450 nm": 48, "550 nm": 51, "633 nm": 52, "650 nm": 53}, "permittivity_at_633_nm": {"ε1": 1.4, "ε2": 19}, "interband_ε2": {"0.5 eV": 50, "0.75 eV": 38, "1 eV": 43, "1.25 eV": 34, "1.5 eV": 28, "2 eV": 19, "3 eV": 13, "5 eV": 12}, "colour_CIELAB": {"L*": 77, "a*": 0, "b*": 4, "C*": 4}, "sunlight_absorbed_by_an_opaque_piece_percent": 44, "daylight_through_a_10_nm_film_percent": 24, "width_of_hyperbolic_range_eV": 0.0, "absorption_of_a_small_sphere_in_water_um2_per_um3": {"400 to 700 nm": 13, "700 to 1350 nm": 4.8}, "mean_interband_ε2_from_800_to_2500_nm": 38}, "ground_state": {"method": "r²SCAN", "program": "dft", "energy_above_hull_meV_per_atom": 37, "magnetic_order": "none"}, "notes_on_the_results": {"notes": ["The free electrons' plasma energy is 3.97 eV (3.9 across c and 4.1 along c). The mean ε₁ first rises through zero at 0.75 eV, but with an ε₂ of 42 that is too damped to count as a plasmon. The lowest zero that is sharp, or has little loss, is the plasmon at 22.44 eV.", "Up to 8 eV, the mean ε₂ of the transitions between bands has a local peak of 18 at 4.0 eV. It is already over 1 at 0.3 eV, the lowest energy that is looked at, so no onset is given. A clear window, in which it stays under 1 just above the plasmon, is looked for only where the plasmon lies under 5 eV.", "At 633 nm, by axis, ε is 5.2 + 17i across c and −6.4 + 24i along c. Depending on the polarisation, it reflects 47% across c and 62% along c, a contrast of 15 points.", "The absorption of a small sphere of it in water has no strong, clear peak between 0.5 and 5 eV, but rises to 40 μm² per μm³ by 5 eV. The sphere's plasmon needs ε₁ near −3.5 and a small ε₂.", "From 1.31 eV to 3.52 eV, ε₁ is negative for one polarisation and positive for another, and that is the widest of several such stretches. But to count as hyperbolic it has to be larger in size than ε₂ in both, and no such range is 0.05 eV wide. Within that stretch it comes nearest at 2.80 eV, where ε is 6.0 + 13i across c and −5.2 + 16i along c."]}, "run_times": {"this_property": ["r²SCAN single point with independent-particle optics (8 atoms, 784 k-points, 88 bands, k·p interpolation between the k-points): 64 s on 4 vCPUs (AMD EPYC)."]}}